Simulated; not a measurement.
{"formula": "Cr3BO6", "space_group": "Pnma", "property": "relaxed structure and formation energy", "method": {"name": "r²SCAN+U (U = 1 eV on Cr)", "program": "dft", "known_error": "On oxides and halides with a U in our tests, it missed measured formation enthalpies by 0.03 eV per atom and volumes by 1% on average. Its competing phases and elements may have used any of our builds. Put on one zero, their energies agreed within 0.13 meV per atom in nine of ten, but about one magnetic run in fifty ended in another state."}, "notes": ["A learned potential took the relaxation's first steps, and DFT finished it. No distortion of lower symmetry was looked for, except any that an order of spins or orbitals brings, so the crystal may be unstable against one.", "The hull is built from a list of measured and predicted phases of these elements, in the same method. Most of those were relaxed by a learned potential and then loosely by DFT, which in a few left the potential's cell as it was.", "The energies of the metals with a U, and of O₂, F₂ and Cl₂, each have a shift that is fitted to measured formation enthalpies.", "A label such as Cr1 counts that element's sites, in the structure's order.", "The formation energy is relative to Cr's fitted energy, α-rhombohedral B and O₂'s fitted energy.", "Our list of phases has no other structure of this formula, so none was compared.", "In our tests on oxides, the gap in r²SCAN with a U missed measured ones by 0.5 eV on average, and was about as often too wide as too narrow.", "r²SCAN+U can choose the wrong magnetic order, or give one to a crystal that really has none."], "caution": "Some of these results are doubtful; see the notes after them.", "structure": {"cell": {"a": 9.891, "b": 8.406, "c": 4.426}, "sites": [["Cr", "4c", 0.0954, 0.25, 0.0228], ["Cr", "8d", 0.1282, 0.5695, 0.5016], ["B", "4c", 0.2787, 0.25, 0.5793], ["O", "4c", 0.2769, 0.25, 0.2535], ["O", "4c", 0.4186, 0.25, 0.7162], ["O", "8d", 0.0326, 0.0815, 0.2664], ["O", "8d", 0.2112, 0.1098, 0.7278]], "relaxed_in": "r²SCAN+U (U = 1 eV on Cr)", "before_relaxation": {"source": "a measured one from the Crystallography Open Database", "space_group": "Pnma", "cell": {"a": 9.855, "b": 8.401, "c": 4.414}, "sites": [["Cr", "4c", 0.0957, 0.25, 0.0204], ["Cr", "8d", 0.1279, 0.5685, 0.5072], ["B", "4c", 0.281, 0.25, 0.575], ["O", "4c", 0.2762, 0.25, 0.2445], ["O", "4c", 0.4208, 0.25, 0.7205], ["O", "8d", 0.034, 0.0833, 0.2638], ["O", "8d", 0.2113, 0.1067, 0.7344]]}}, "values": {"formation_energy_eV_per_atom": -2.442, "energy_above_hull_meV_per_atom": 21, "band_gap_eV": 2.7, "gap_is_direct": false, "least_direct_gap_eV": 2.71, "density_g_per_cm3": 4.74, "volume_Å3_per_atom": 9.2, "magnetic_order": "antiferromagnetic", "kind_of_order_is_decided_in_this_method": false, "net_moment_μB_per_formula_unit": 0.0, "dimensions_of_bonding": 3, "is_polar": false, "nearest_neighbours_Å": {"B–O": 1.44, "Cr–O": 1.89}, "neighbours": {"Cr1 and Cr2": "6 O at 1.89 to 2.10 Å [CrO₆ octahedron, uneven bonds, angles 68 to 100°]", "B": "4 O (1 at 1.44 and 3 at 1.51 Å)", "O1, O2 and O4": "1 B at 1.44 to 1.51 Å and 3 Cr at 1.99 to 2.10 Å", "O3": "3 Cr (1 at 1.89 and 2 at 1.90 Å)"}, "shortest_distances_of_other_pairs_Å": {"Cr–Cr": 2.79}, "lowest_mixture_of_other_formulas": [{"formula": "Cr2O3", "space_group": "R-3c", "share_of_atoms": 0.5, "formation_energy_eV_per_atom": -2.375, "structure_is_from": "the Materials Project"}, {"formula": "CrBO3", "space_group": "R-3c", "share_of_atoms": 0.5, "formation_energy_eV_per_atom": -2.55, "structure_is_from": "the Materials Project"}], "energy_above_that_mixture_meV_per_atom": 21}, "measured": ["Measured at an unlisted temperature: a = 9.855 Å, b = 8.401 Å and c = 4.414 Å (Rowsell and Nazar, Journal of Materials Chemistry, 2001; COD 7209462). The relaxed volume is 0.7% larger. In the measured cell, the relaxed fractional coordinates put every atom within 0.04 Å of its measured place.", "Measured: volume 9.14 Å³/atom (diffraction)."], "notes_on_the_results": {"notes": ["Through its 6 O, Cr1 shares edges with 2 Cr and 1 B, and corners with 8 Cr (Cr–O–Cr 121 to 131°) and 2 B. Through its 6 O, Cr2 shares edges with 3 Cr and 1 B, and corners with 6 Cr (Cr–O–Cr 120 to 131°) and 2 B. Through its 4 O, B shares edges with 3 Cr, and corners with 6 Cr.", "The relaxed crystal is itself among the listed phases, one from the Materials Project, and the Materials Project or the COD lists a sample in its space group.", "The magnetic order is undecided, since the lowest states are too close to rank with confidence.", "The gap depends on the order: in r²SCAN+U and on the same k-points, another state, with a net moment of 3.0 μB per formula unit, has a gap that is 0.14 eV narrower.", "In its magnetic order, a distortion shifts atoms by up to 0.01 Å, which is averaged out in the structure that is given.", "Occupations of the d shells' natural orbitals, out of 1 for each spin, with U = 1 eV on Cr: Cr1, majority 0.98 × 3, 0.31, 0.28 and minority 0.24, 0.22, 0.11, 0.08, 0.07; Cr2, majority 0.98 × 3, 0.32, 0.29 and minority 0.25, 0.23, 0.10, 0.09 × 2.", "The band gap is indirect, from the zone-boundary point k = (0, 0.5, 0) to a point near k = (0.04, 0.13, 0.1). The least direct gap lies at the zone-boundary point k = (0, 0.5, 0). Here k is in the reciprocal axes of the conventional cell."]}, "run_times": {"relaxation_and_ground_state": ["The learned potential PET-OMat, first guess at the structure, which DFT may not use (40 atoms): 11 s on 4 vCPUs (AMD EPYC).", "r²SCAN+U single point, 60 runs (spin-polarised): from 10 s (40 atoms, 45 k-points, light settings) to 60 s (40 atoms, 108 k-points) on 16 vCPUs (AMD EPYC), summing to 23 min.", "r²SCAN+U single point (40 atoms, 45 k-points, light settings): 17 s on 4 vCPUs (AMD EPYC).", "r²SCAN+U relaxation, 7 runs (40 atoms, 45 k-points, spin-polarised, 6 steps): 25 to 59 s each on 16 vCPUs (AMD EPYC), summing to 5.2 min.", "r²SCAN+U single point with band energies, 2 runs (40 atoms, 108 k-points, spin-polarised): 78 s (bands at 34 k-points) and 1.9 min (bands at 71 k-points) on 16 vCPUs (AMD EPYC).", "Together these used 8.5 vCPU-hours."]}}